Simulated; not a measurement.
{"formula": "TiOCl", "space_group": "Pmmn", "property": "relaxed structure and ground state", "method": {"name": "SCAN", "program": "VASP 6.6.1", "in_general": "The crystal is relaxed with density functional theory in VASP, a plane-wave PAW code, using SCAN, a meta-GGA functional, with spin. DFT starts from a learned potential's guess (PET-MAD or PET-OMat) where that lies near the starting structure, and from the starting structure too where the guess goes far. A few collinear magnetic orders are tried wherever a moment survives, and the relaxation keeps the starting symmetry unless such an order lowers it. All this is at 0 K, for perfectly ordered crystals, without zero-point energy, spin–orbit coupling, a Hubbard U or long-range dispersion forces. VASP gives the energies, forces and stresses, and our own optimiser moves the atoms and the cell, with the stress corrected for the finite cutoff."}, "caution": "Some of these results are doubtful; see the notes after them.", "structure": {"origin_choice": 2, "cell": {"a": 3.376, "b": 3.759, "c": 8.208}, "sites": [["Ti", "2a", 0.25, 0.25, 0.1176], ["O", "2b", 0.25, 0.75, 0.0548], ["Cl", "2b", 0.25, 0.75, 0.6744]], "relaxed_in": "SCAN", "starting_structure": "a measured one from the Crystallography Open Database", "before_relaxation": {"space_group": "Pmmn", "origin_choice": 2, "cell": {"a": 3.361, "b": 3.786, "c": 8.045}, "sites": [["Ti", "2a", 0.25, 0.25, 0.1193], ["O", "2b", 0.25, 0.75, 0.0554], ["Cl", "2b", 0.25, 0.75, 0.668]]}}, "values": {"volume_Å3_per_atom": 17.36, "density_g_per_cm3": 3.17, "formation_energy_eV_per_atom": -2.658, "band_gap_eV": 0.47, "least_direct_gap_eV": 0.48, "magnetic_order": "antiferromagnetic", "net_spin_moment_μB_per_formula_unit": 0.0, "largest_atomic_spin_moment_μB": 0.65}, "measured": ["Measured at an unlisted temperature: a = 3.361 Å, b = 3.786 Å and c = 8.045 Å (Zhurnal Neorganicheskoi Khimii 35, 1945, 1990; COD 1534961). The relaxed volume is 1.8% larger. In the measured cell, the relaxed fractional coordinates put every atom within 0.06 Å of its measured place."], "notes_on_the_results": {"notes": ["Relaxed TiOCl: space group Pmmn, 6 atoms in the primitive cell, 17.36 Å³ per atom, 3.17 g/cm³", "Neighbours: Ti has 4 O (2 at 1.95 and 2 at 2.20 Å, the nearest two 149° apart) and 2 Cl at 2.40 Å [TiO₄Cl₂ octahedron, uneven bonds, angles 80 to 101°]. O has 4 Ti (2 at 1.95 and 2 at 2.20 Å, the nearest two 149° apart). Cl has 2 Ti at 2.40 Å (89° apart). The shortest Ti–Ti distance is 3.18 Å.", "The strongest bonds, judged by their lengths, form layers, and the shortest contact between those is Cl–Cl at 3.82 Å.", "DFT ends in this structure from the starting structure. From a learned potential's guess it ends in another form, which isn't clearly lower.", "Formation energy: −2.658 eV per atom, from ω-Ti (space group P6/mmm, ferrimagnetic in SCAN, unlike the real metal; SCAN puts this form 27 meV per atom lower than hcp Ti), O₂ molecules and Cl₂ molecules.", "Magnetism: antiferromagnetic, with no net moment. Spins are opposed in half of the Ti–Ti pairs at 3.18 Å and in all at 3.38 Å. The spins form alternating (102) layers, 2.6 Å apart. The pairs that O bridges at over 140° are Ti–O–Ti at 3.76 Å (149°), all parallel. The moments within atomic spheres, whose radii are about 0.4 of each atom's shortest bond and so grow with it, are Ti ±0.65 μB.", "This is the lowest state found from 11 collinear starts. On the structure relaxed from parallel spins, rougher runs with fewer k-points give the states these energies in meV per Ti, by the share of Ti–Ti pairs that are opposed: half at 3.17 Å, all at 3.76 Å and half at 6.66 Å, −14.5; this order (half at 3.17 Å, none at 3.76 Å and half at 6.66 Å), −13.6; half at 3.17 Å, half at 3.76 Å and half at 6.66 Å, −11.9; 1/4 at 3.17 Å, half at 3.76 Å and 3/4 at 6.66 Å, −9.8; parallel, 0. With each relaxed and with the full k-points, this state lies 21 meV per Ti below parallel spins. The order that is lowest in the list ends 1.5 meV per Ti above this one. The list leaves out further states, from −7.5 up.", "This order strains the crystal by up to 0.3% and shifts atoms by up to 0.02 Å, which is averaged out in the structure above.", "Band gap (SCAN): 0.47 eV, indirect. The least direct gap is 0.48 eV. That is in the zone of the magnetic cell, which is twice as large as the crystal's primitive cell and folds its bands."]}, "run_times": {"this_calculation": ["VASP, SCAN single point, 26 runs: from 37 s (6 atoms, 80 k-points, light settings) to 64 min (12 atoms, 70 k-points, spin-polarised, light settings) on 4 vCPUs, summing to 3.2 h.", "VASP, SCAN single point, 3 runs (24 atoms, spin-polarised, light settings): from 6.6 min to 9.4 min (both of those: 32 k-points) on 16 vCPUs, summing to 23 min.", "The learned potential PET-OMat, finite-difference Hessian to precondition DFT's relaxation, 12 runs: from 8 s (12 atoms) to 13 s (6 atoms) on 4 vCPUs, summing to 2.0 min.", "VASP, SCAN relaxation, 10 runs (spin-polarised): from 6.0 min (6 atoms, 196 k-points, 7 steps) to 35 min (12 atoms, 108 k-points, 13 steps) on 16 vCPUs, summing to 2.7 h.", "VASP, SCAN relaxation (6 atoms, 48 k-points, spin-polarised, 7 steps): 8.7 min on 4 vCPUs (AMD EPYC).", "VASP, SCAN relaxation (12 atoms, 216 k-points, spin-polarised, 5 steps): 19 min on 32 vCPUs (AMD EPYC).", "VASP, SCAN single point with band energies (12 atoms, 108 k-points, bands at 213 k-points, spin-polarised): 23 min on 16 vCPUs (AMD EPYC).", "Together these used 79 vCPU-hours."]}}